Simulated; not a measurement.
{"formula": "Sc4Cu2AuAl", "space_group": "R-3m", "property": "plasma frequency and Fermi velocity", "method": {"name": "r²SCAN", "program": "The DFT code and BoltzTraP2 26.3.1", "known_error": "In our tests on 28 metals, its plasma frequencies missed the measured ones by 13% in the median and were mostly too high, most of all in the magnets Fe and FeSn, at 1.7 and 2.6 times the measured."}, "notes": ["BoltzTraP2 interpolated the bands from 396 irreducible k-points. The sums over the Fermi surface are at 300 K, without spin–orbit coupling. The plasma frequency is Drude's, unscreened. All electrons are taken to have one mean free path λ, which isn't calculated. Correlations that make electrons heavier are left out."], "values": {"plasma_frequency_eV": 3.62, "rms_fermi_velocity_1e5_m_per_s": 3.87, "resistivity_times_mean_free_path_1e-16_ohm_m2": 15.4, "lowest_plasma_frequency_eV": 3.14, "highest_plasma_frequency_eV": 3.84, "resistivity_times_mean_free_path_along_best_axis_1e-16_ohm_m2": 13.9, "resistivity_times_mean_free_path_along_worst_axis_1e-16_ohm_m2": 19.7}, "structure": {"cell": {"a": 4.677, "c": 23.181}, "sites": [["Sc", "6c", 0, 0, 0.1224], ["Sc", "6c", 0, 0, 0.374], ["Cu", "6c", 0, 0, 0.2398], ["Au", "3a", 0, 0, 0], ["Al", "3b", 0, 0, 0.5]], "relaxed_in": "r²SCAN", "starting_structure": "a calculated one from the Alexandria database"}, "ground_state": {"method": "r²SCAN", "program": "dft", "energy_above_hull_meV_per_atom": 43, "magnetic_order": "none"}, "notes_on_the_results": {"notes": ["The plasma frequency is 3.84 eV in the ab plane and 3.14 along c, with a root mean square of 3.62. On their own k-mesh, these sums have 0.61 states per eV and atom at the Fermi level.", "The resistivity times λ is 13.9 × 10⁻¹⁶ Ω m² in the ab plane and 19.7 along c, with a harmonic mean of 15.4."]}, "run_times": {"this_property": ["r²SCAN single point with band energies, 2 runs (8 atoms, 338 k-points): 14 s (bands at 58 k-points) and 23 s (bands at 144 k-points) on 4 vCPUs (AMD EPYC).", "r²SCAN single point with band energies, 3 runs (8 atoms, 338 k-points): from 13 s (bands at 320 k-points) to 16 s (bands at 396 k-points) on 16 vCPUs (AMD EPYC), summing to 42 s.", "BoltzTraP2, band interpolation and Boltzmann transport, 3 runs (8 atoms, 6 bands): from 4 s (58 irreducible k-points) to 4 s (396 irreducible k-points) on 4 vCPUs (AMD EPYC), summing to 12 s.", "Together these used 14 vCPU-minutes."]}}